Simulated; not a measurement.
{"formula": "Zr2Ni21B6", "space_group": "Fm-3m", "property": "electric field gradients and quadrupole couplings", "method": {"name": "r²SCAN", "program": "our DFT code", "known_error": "In our tests on 74 crystals, 83 quadrupole couplings of various elements lay typically 10% from the measured ones, and within 25% four times in five, though small ones can be far off."}, "notes": ["The gradients are for atoms at rest. Vzz is the tensor's principal value of largest size. A coupling is the size of eQVzz/h, for the isotope's tabulated quadrupole moment Q (Stone, IAEA, INDC(NDS)-0833, 2021). A site's number counts its element's sites in the structure's order."], "caution": "Some of these results are doubtful; see the notes after them.", "structure": {"cell": {"a": 10.497}, "sites": [["Zr", "8c", 0.25, 0.25, 0.25], ["Ni", "4a", 0, 0, 0], ["Ni", "32f", 0.386, 0.386, 0.386], ["Ni", "48h", 0, 0.1695, 0.1695], ["B", "24e", 0.2686, 0, 0]], "relaxed_in": "r²SCAN", "starting_structure": "a measured one from the Crystallography Open Database"}, "values": {"sites": {"Zr": {"Vzz_1e21_V_per_m2": 0.0}, "Ni1": {"Vzz_1e21_V_per_m2": 0.0}, "Ni2": {"Vzz_1e21_V_per_m2": 4.19, "asymmetry": 0.0, "isotope": "61Ni", "quadrupole_coupling_size_MHz": 16.4, "highest_NQR_line_MHz": 8.21}, "Ni3": {"Vzz_1e21_V_per_m2": -1.6, "asymmetry": 0.96, "isotope": "61Ni", "quadrupole_coupling_size_MHz": 6.25, "highest_NQR_line_MHz": 3.58}, "B": {"Vzz_1e21_V_per_m2": 0.25, "asymmetry": 0.0, "Vzz_axis": "along ⟨100⟩", "isotope": "11B", "quadrupole_coupling_size_MHz": 0.242, "highest_NQR_line_MHz": 0.121}}}, "ground_state": {"method": "r²SCAN", "program": "our DFT code", "energy_above_hull_meV_per_atom": 0, "magnetic_order": "none"}, "notes_on_the_results": {"notes": ["Among the atoms of B, Vzz lies along 3 different directions.", "By Löwdin's projections, B's p orbital along the axis of Vzz holds 0.96 electrons, and the two across it 0.99 each on average. These counts move charge from anions to cations, so they compare only between sites with like neighbours, and to about 0.03 electron. In our tests an imbalance of under 0.2 electron followed the gradient poorly.", "The gradient at Ni2 and Ni3 is less sure than the known error says. In our repeats of gradients over 0.3 × 10²¹ V/m² that passed our other checks, our DFT code's and VASP's sizes differed by over a quarter at 17 of 48 sites of Ni and 12 of 44 of Ir, against 4% of all others.", "At Ni2 and Ni3, a coarser mesh of k-points may change the gradient by up to a quarter, or by 0.04 × 10²¹ V/m² where it is small.", "Where the asymmetry is near 1, Vzz's sign and axis say little."]}, "run_times": {"this_property": ["Our DFT code, r²SCAN single point with electric field gradients (29 atoms, 7×7×7 k-mesh): 14 s on 16 vCPUs (AMD EPYC).", "Our DFT code, r²SCAN single point with electric field gradients (29 atoms, 6×6×6 k-mesh): 38 s on 4 vCPUs (AMD EPYC).", "Our DFT code, r²SCAN single point (29 atoms, 7×7×7 k-mesh): 19 s on 16 vCPUs (AMD EPYC).", "Together these used 11 vCPU-minutes."]}}